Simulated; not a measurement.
{"property": "XPS core-level shifts at a defect", "host": "α-Al₂O₃", "formula": "Al2O3", "space_group": "R-3c", "defect": "Mg on a site of Al next to an interstitial H", "symbol": "Mg_Al–H_i(0)", "charge": 0, "series": ["Core-level shifts of Mg in α-Al₂O₃", "Core-level shifts of the host's atoms around a guest on a site of Al next to an interstitial H in α-Al₂O₃"], "method": "Every value is calculated by DFT, and not measured, in the plane-wave PAW program VASP 6.6.1. The cell has 190 sites, on a lattice from r²SCAN in our DFT code, with one mean-value k-point, a cutoff of 410 eV and the PAW files Al_GW, H, Mg_GW and O. The start is the lowest state of this charge in an earlier search of many sites, shapes and spins, in r²SCAN and HSE06. Its relaxation is in the meta-GGA r²SCAN, as a closed shell. That state's bonds, charges and core levels are used to choose at most three atoms, within 5.5 Å of the defect. On that structure, r²SCAN, the screened hybrid HSE06 and the GGA PBEsol give each one's binding energy as the difference of two total energies (ΔSCF), without and with a whole core hole. Its electron leaves the cell, the valence electrons relax, and the atoms and the other core electrons are held. The hole has no spin, and there is no spin–orbit coupling. Such an energy holds a constant of the PAW file, so only its shift is given, from a reference in the same supercell. Our own code aligns each cell with the perfect one by its far atoms' core levels, and takes out the potential of a charged defect's images, as Kumagai and Oba's point charges (Phys. Rev. B 89, 195205) in the crystal's calculated static permittivity. Bader charges are from critic2, with the smooth valence density summed in the whole density's basins, so they can differ from all-electron ones. The warm-ups start from neutral atoms' density, which in a charged cell draws a harmless warning from VASP's mixer (BRMIX).", "definitions": "A positive shift is to a higher binding energy. It's that between two peaks of one sample, with one Fermi level, in the limit of few defects. A defect that moves the Fermi level also moves all the peaks together, which isn't counted. A charged defect's own potential is counted, with no screening by free carriers or by a nearby defect of the other sign. The initial-state part is from the Kohn–Sham core level in the ground state, and the screening part is the rest, which is negative where the electrons screen the hole better than at the reference. The final state is the one that an SCF with a closed shell reached, and there are no satellites, widths or intensities. Few atoms lie beside a dilute defect, so a shift doesn't show that its peak could be seen. A small v is a vacancy.", "lab_check": "This method missed its lab check, whose mark was a mean miss of 25%. On 36 shifts of a host's atom with one or two known bonds changed, r²SCAN's mean miss was 0.63 eV, or 56% of the measured shifts' mean size (59% in HSE06 and 52% in PBEsol). Of the 34 that were measured at 0.3 eV or more, it gave 33 the right sign and 1 almost no shift, but it gave the smaller shift of Si–H in silicon the wrong sign. All are lines of O, C, Si, Ge or As, so no metal's line was checked, and none was measured at a lone defect in a bulk crystal. They are of the same bond at a surface, at an interface or in a film, where its strain, screening and charge differ. Our shift was too large in 13 of the 14 where our defect was charged (mostly O–H), and too small in 15 of the 22 where it was neutral. On 6 shifts between two forms of a guest, mostly in heavily doped or implanted samples, r²SCAN's mean miss was 2.55 eV (89%), with every sign right. Most of that miss is from two shifts in SiO₂ between forms of opposite charge, which it made about 2.5 times too large.", "known_error": "In our tests in r²SCAN, a cell about twice as large moved 35 shifts at 16 charged defects by a mean 0.02 eV (1.5% of their mean size) and at most 0.08, and 12 shifts at 6 neutral ones by a mean 0.04 eV (6%) and at most 0.15, at a deep defect in silicon. A cutoff of 600 eV with harder PAW files for the light elements moved 20 shifts by a mean 0.01 eV (0.7%). Like atoms' core levels in the perfect cells differ by up to 0.04 eV, and mostly by under 0.01, so a shift of under 0.1 eV means little. Searching 61 defects again, with three times the random moves, found a lower state at 7 of their 183 stable charges (4%).", "notes": ["H has no core level.", "In our test on one pair of gas molecules, the frozen core of this PAW file for Mg made the Mg 2p shift 13% larger than all-electron ΔSCF's in PySCF."], "lines": [{"line": "Mg 2p", "atom": "Mg2", "which": "the defect's own Mg", "neighbours_in_r²SCAN": "6 O at 1.87 to 2.22 Å and 1 H at 1.97 Å", "Bader_charge_in_r²SCAN_e": 1.65, "against": "the line of Mg_Al(-1) in the same crystal", "shift_eV": {"r²SCAN": 0.78, "HSE06": 0.77, "PBEsol": 0.75}, "agreement_between_methods": "The three methods agree on the sign. They span 0.03 eV, or 4% of their mean size.", "parts_in_r²SCAN_eV": {"initial_state": 0.79, "screening": -0.01}, "alignment_and_images_included_in_r²SCAN_eV": 0.36, "reference_sites_in_r²SCAN": [{"neighbours": "6 O at 1.95 to 2.09 Å", "Bader_charge_e": 1.66}]}, {"line": "O 1s", "atom": "O3", "which": "an O that is bonded to H, and is on or near a site of its own, 1.0 Å from the nearest part of the defect", "neighbours_in_r²SCAN": "1 H at 1.00 Å, 3 Al at 1.90 to 2.16 Å and 1 Mg at 2.22 Å", "Bader_charge_in_r²SCAN_e": -1.55, "against": "the line of O in the perfect crystal", "shift_eV": {"r²SCAN": 2.01, "HSE06": 2.01, "PBEsol": 1.86}, "agreement_between_methods": "The three methods agree on the sign. They span 0.15 eV, or 8% of their mean size.", "parts_in_r²SCAN_eV": {"initial_state": 1.8, "screening": 0.21}, "alignment_and_images_included_in_r²SCAN_eV": -0.01, "reference_sites_in_r²SCAN": [{"neighbours": "4 Al at 1.86 to 1.97 Å", "Bader_charge_e": -1.67}]}, {"line": "O 1s", "atom": "O5", "which": "of the O at and around the defect, the one with the largest negative initial-state shift, which is on or near a site of its own, 1.9 Å from the nearest part of the defect", "neighbours_in_r²SCAN": "3 Al at 1.81 to 1.93 Å and 1 Mg at 1.87 Å", "Bader_charge_in_r²SCAN_e": -1.65, "against": "the line of O in the perfect crystal", "shift_eV": {"r²SCAN": -0.43, "HSE06": -0.43, "PBEsol": -0.42}, "agreement_between_methods": "The three methods agree on the sign. They span 0.01 eV, or 2% of their mean size.", "parts_in_r²SCAN_eV": {"initial_state": -0.61, "screening": 0.18}, "alignment_and_images_included_in_r²SCAN_eV": -0.01, "reference_sites_in_r²SCAN": [{"neighbours": "4 Al at 1.86 to 1.97 Å", "Bader_charge_e": -1.67}]}], "structure_in_r²SCAN": {"shape": "One H lies between the sites, with 1 O at 1.00 Å. One Mg lies on a 6-fold site of Al, with 6 O at 1.87 to 2.22 Å and 1 H at 1.97 Å. Those two atoms are 1.97 Å apart.", "largest_force_eV_per_Å": 0.03, "triplet_above_the_closed_shell_at_this_structure_and_k_point_eV": 7.5, "nearest_and_most_shifted_atoms": {"columns": "atom, x, y and z (Å from the defect's middle), Bader charge (e), and initial-state shift (eV; Al 2p, Mg 2p and O 1s) from its own site in the perfect crystal, or for one of the defect's own atoms from its reference", "rows": ["H1 0.850 -0.391 0.315 +0.65 –", "Mg2 -0.849 0.392 -0.315 +1.65 +0.79", "O3 0.871 0.245 1.087 -1.55 +1.80", "O4 0.087 -1.205 -0.992 -1.64 -0.13", "O5 -2.561 0.461 -1.067 -1.65 -0.61", "O6 0.276 1.791 -1.060 -1.65 -0.48", "O7 -1.484 1.600 1.191 -1.66 -0.34", "Al8 1.725 -1.117 2.103 +2.51 +0.14", "O9 -1.463 -0.964 1.205 -1.66 -0.33", "O10 2.396 0.439 -1.035 -1.67 +0.06", "O11 0.936 -2.525 1.168 -1.67 +0.08", "Al12 1.693 1.774 0.230 +2.51 +0.14", "Al13 1.677 -1.058 -1.901 +2.51 -0.06", "Al14 -0.734 -2.404 0.323 +2.51 -0.02", "O15 3.312 -0.954 1.160 -1.67 +0.04", "Al16 -3.125 1.699 0.306 +2.51 -0.09", "Al17 -3.142 1.695 -2.347 +2.51 -0.19", "O18 2.384 -2.340 3.344 -1.68 +0.19", "O19 -4.623 1.736 -1.012 -1.67 -0.23"]}, "references": {"Mg_Al(-1)": "One Mg lies on a 6-fold site of Al, with 6 O at 1.95 to 2.09 Å."}, "primitive_cell_Å": ["-4.7596 0.0000 0.0000", "2.3798 -4.1219 0.0000", "-2.3798 1.3740 4.3321"], "supercell_matrix": [[-2, -3, -1], [0, 2, -1], [3, 0, -1]], "nearest_image_Å": 12.7}, "run_times": ["r²SCAN relaxation in VASP, with core levels and a triplet's single point, 2 runs (190 to 191 atoms): 714 to 739 s each on 16 vCPUs (AMD EPYC).", "r²SCAN relaxation of the perfect cell in VASP, with core levels and Bader charges (190 atoms): 284 s on 16 vCPUs (AMD EPYC).", "r²SCAN single point in VASP, and its Bader charges in critic2, 3 runs (190 to 191 atoms): 188 to 258 s each on 16 vCPUs (AMD EPYC, Intel Xeon).", "r²SCAN single points without a core hole and with each, in VASP, from a semilocal warm-up, 3 runs (190 to 191 atoms): 305 to 1,051 s each on 16 vCPUs (AMD EPYC, Intel Xeon).", "HSE06 single point without a core hole, in VASP, from a semilocal warm-up, 3 runs (190 to 191 atoms): 979 to 1,522 s each on 16 vCPUs (AMD EPYC, Intel Xeon).", "HSE06 single point with a core hole, in VASP, from a semilocal warm-up, 5 runs (190 to 191 atoms): 866 to 1,271 s each on 16 vCPUs (AMD EPYC, Intel Xeon).", "PBEsol single points without a core hole and with each, in VASP, from a semilocal warm-up, 3 runs (190 to 191 atoms): 229 to 290 s each on 16 vCPUs (AMD EPYC).", "PBEsol single point without a core hole, in VASP, from a semilocal warm-up (190 atoms): 63 s on 16 vCPUs (Intel Xeon)."]}